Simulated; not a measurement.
{"title": "Electromigration: the electrons' wind on dissolved W as it jumps into a vacancy of Cu", "method": "Plane-wave PAW DFT, at 570 eV with a Fermi–Dirac smearing of 0.1 eV and no spin–orbit coupling, in a cell of 64 sites at the cold lattice. r²SCAN relaxed this named jump's ends, from shaken starts, and its path, by a nudged elastic band of five images, and searched its start and top for lower electronic states. Other routes through the crystal weren't searched here. On a spline through that band, and with no further relaxation, 9 images (half of them by symmetry) gave self-consistent Hamiltonians on 5×5×5 k-points, which the program projected on s, p and d orbitals on 2×2×2. The highest energy is that of a parabola through the top three. The wind is from our own script, and not from that program. It sets each Hamiltonian into the infinite crystal, solves for the scattered waves at the Fermi level (broadened by 0.06 eV) to all orders, fills them as a current would with one relaxation time for all, and sums their work on the atom and its yielding neighbours. Between images it interpolates the Hamiltonians by a cubic, and takes more points of that wherever the force peaks. PBEsol, RPBE and LAK take the same path, scaled to each one's own volume of the crystal, and start from the same spin state. This is a jump in the bulk, whereas atoms in a thin line mostly move along its boundaries and faces. LAK's energies aren't given.", "our tests": "From cells of 64 sites to ones of 108 or 125, r²SCAN's K changed by 1 to 11% for the own atoms of Al, Cu and Mo, by 9 µΩ·cm (over half of a value near zero) for Rh's, and by 40% for Ni in NiAl. From about 100 sites to twice as many, it changed by 7% for that jump and by 4% for one of Al in CuAl2. Twice as many images changed it by 2% or less for Mn in Cu and Nb in Al3Nb, by 3 and 12 µΩ·cm (17% and nearly all, of values near zero) for Ir in IrAl and Rh in RhSi, and by 6 to 48% for Co in Cu, Rh, Ir, W and Co2Si, whose electronic state seems to switch on the way. A band of 11 images changed it by at most 5% in five crooked jumps, and twice the broadening raised Mo's by 11%. On unrelaxed jumps in PBEsol, a rough second route through the program's own linear response gave the force at the top within about 15% in Cu and Al and 35% in Mo. The single relaxation time is untested, and matters most where electrons and holes nearly cancel.", "lab check": "This method missed its lab check. Against 14 firmly measured effective charges times resistivities, nearly all in noble or simple metals, the main method had the wrong sign in 1 (sodium, whose cold cell distorted), and erred by a factor of 1.7 on average, with a wrong sign counted as tenfold. Against 14 less certain ones it had the wrong sign in 4, and the factor was 3.3. In transition metals its sign was wrong in 3 of 4. Most measurements include the direct force, and laboratories differ severalfold. We found none for Ru, Mo, Rh, Ir, W or a compound.", "host": {"formula": "Cu", "structure": "fcc", "space group": "Fm-3m (225)", "a, b and c in r²SCAN, Å": [3.576, 3.576, 3.576]}, "jump": {"sites": "from the Cu site to another", "length, Å": 2.53, "in units of a, b and c": [0.0, 0.5, 0.5]}, "result": {"about": "K is the current's work over the whole jump, divided by the jump's length, the charge e and the current density. It's negative where the atom is pushed along the electrons' flow, towards the anode, and K over the metal's resistivity is the wind's part of this jump's effective charge Z*. The field's direct force isn't in it. An element's measured Z* combines all the jumps that carry it through the crystal, and a solute's also has the flow of vacancies around it.", "the wind's coefficient K, in µΩ·cm, for a current along the jump": {"r²SCAN": -947, "PBEsol": -951, "RPBE": -1023, "LAK": -952}, "K with the Fermi level 0.05 eV lower and higher, in r²SCAN": [-915, -976], "direction": "As calculated, with the current along the jump, the wind pushes it along the electrons' flow in each method, and their range is 8% of their mean.", "the size of its mean force at 10 MA/cm², in r²SCAN, eV/µm": 0.95, "the highest energy over the start, with no current, eV": {"r²SCAN": 0.86, "PBEsol": 0.85, "RPBE": 0.85}, "rates": {"about": "The common logarithm of (kT/h) exp(−E/kT), per second, for this jump once the vacancy is there, with the highest energy as E. The prefactor is assumed, so it may be a power of ten or two off. In our tests, larger cells changed such barriers by up to 7%, or by up to about 2.5 powers of ten at 105 °C.", "105 °C": {"r²SCAN": 1.4, "PBEsol": 1.6, "RPBE": 1.6}, "400 °C": {"r²SCAN": 6.7, "PBEsol": 6.8, "RPBE": 6.8}}}, "along the path, in r²SCAN": {"the atom's progress along the jump at each image, Å": [0.11, 0.3, 0.58, 0.92, 1.26, 1.6, 1.95, 2.23, 2.42], "energy at each image, eV": [0.0, 0.1, 0.38, 0.73, 0.86, 0.73, 0.38, 0.1, 0.0], "K in each stretch between images, µΩ·cm": [-953, -981, -1066, -1097, -1097, -1066, -981, -953], "its nearest atoms in r²SCAN, Å": {"at the start": ["1 Cu at 2.52", "3 Cu at 2.53", "1 Cu at 2.55", "1 Cu at 2.56", "4 Cu at 2.59", "1 Cu at 2.62"], "at the top": ["4 Cu at 2.43", "4 Cu at 2.73"]}, "the whole defect's resistivity, µΩ·cm per at.%": {"by our script, with Ziman's formula, along the jump": {"at the start": 18.8, "at the middle image": 15.2}, "at the start, as a mean over directions": {"by that formula": 18.6, "by the program's own solver, in r²SCAN": 18.0}}}, "series": ["The electrons' wind on dissolved W in conductors for wiring", "The electrons' wind on atoms that jump 2.53 Å into a vacancy of Cu"], "structures, in r²SCAN": {"crystal": {"primitive vectors, Å": [[0.0, 1.7879, 1.7879], [1.7879, 0.0, 1.7879], [1.7879, 1.7879, 0.0]], "atoms, Å": ["Cu 0 0 0"], "supercell, in primitive vectors": [[4, 0, 0], [0, 4, 0], [0, 0, 4]]}, "the jump's two sites, Å": [[0.0, 0.0, 0.0], [0.0, 1.7879, 1.7879]], "the atom and its nearest at the start, from its first site": ["W 0 0.077 0.076", "Cu 1.828 1.816 0.017", "Cu 1.828 0.017 1.817", "Cu -1.828 1.818 0.018", "Cu -1.829 0.018 1.817", "Cu 0.001 1.822 -1.789", "Cu 0 -1.788 1.823", "Cu 1.794 -1.795 0.006", "Cu -1.795 -1.795 0.006", "Cu -1.795 0.007 -1.794", "Cu 1.795 0.005 -1.795", "Cu -0.001 -1.779 -1.778", "Cu 0 0.036 3.534", "Cu 0 3.535 0.033", "Cu 3.589 0 0", "Cu -3.59 0.001 0.001", "Cu 0 0.008 -3.575", "Cu 0 -3.577 0.01"], "the atom and its nearest at the top, from its first site": ["W 0 0.894 0.894", "Cu 2.021 -0.061 1.851", "Cu -2.021 1.848 -0.063", "Cu 2.022 1.85 -0.061", "Cu -2.022 -0.062 1.849", "Cu 0.002 1.759 -1.695", "Cu -0.002 0.029 3.483", "Cu 0.002 -1.697 1.764", "Cu -0.002 3.485 0.024", "Cu -1.741 -1.706 0.03", "Cu 1.74 3.494 1.758", "Cu -1.742 0.029 -1.707", "Cu 1.741 1.759 3.494", "Cu -1.742 3.495 1.758", "Cu 1.742 -1.707 0.03", "Cu -1.742 1.759 3.495", "Cu 1.743 0.029 -1.707", "Cu 0.001 -1.75 -1.75", "Cu -0.001 3.538 3.538"]}, "run_times": ["r²SCAN relaxation of the perfect crystal (1 atoms): 4 s on 8 vCPUs (AMD EPYC).", "r²SCAN relaxations and nudged elastic band in the DFT code (63 atoms): 2,343 s on 16 vCPUs (AMD EPYC).", "r²SCAN single points along a jump, with their models in local orbitals, in the DFT code (63 atoms): 777 s on 16 vCPUs (Intel Xeon).", "PBEsol stresses of the perfect crystal, for its volume, in the DFT code (1 atoms): 5 s on 8 vCPUs (AMD EPYC).", "PBEsol single points along a jump, with their models in local orbitals, in the DFT code (63 atoms): 473 s on 16 vCPUs (AMD EPYC).", "RPBE stresses of the perfect crystal, for its volume, in the DFT code (1 atoms): 6 s on 8 vCPUs (AMD EPYC).", "RPBE single points along a jump, with their models in local orbitals, in the DFT code (63 atoms): 685 s on 16 vCPUs (Intel Xeon).", "LAK stresses of the perfect crystal, for its volume, in the DFT code (1 atoms): 6 s on 8 vCPUs (AMD EPYC).", "LAK single points along a jump, with their models in local orbitals, in the DFT code (63 atoms): 511 s on 16 vCPUs (AMD EPYC).", "r²SCAN residual resistivity in the DFT code (63 atoms): 134 s on 16 vCPUs (AMD EPYC)."]}